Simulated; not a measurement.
{"material": "amorphous SiO₂/largely crystalline HfO₂ with an oxide layer of 75% Ba and 25% Ge", "family": "dipole layers between amorphous silica and largely crystalline hafnia", "design": {"dopant": "Ba", "codopant": "Ge", "share": 25}, "added_cations_1e14_per_cm2": {"Ba": 5.44, "Ge": 1.81}, "method": "Learned potentials made this structure. NEP89 quenched the two films, and PET-MAD relaxed them, and then, with every mass set to 25 u, melted the middle of the stack at 5000 K, held it at 3200 K for 4.5 ps, cooled it to 1400 K in 9 ps and then to 100 K, and relaxed it. r²SCAN at 500 eV (PAW, Γ point, dipole correction) then relaxed it for up to 12 steps, towards 0.12 eV/Å. Atoms tagged 0 stayed where the potentials put them, and those tagged 2 moved as one body. The undoped stacks' and crystalline oxides' values were calculated beforehand in the DFT code, with the same PAW files. A threshold shift is the vacuum step of a blank, which is the same stack with a layer of HfO₂, less this stack's.", "check_against_measurements": "This method missed its check: for six elements, differences between mean shifts were 0.32 V off, where 0.25 was allowed and predicting no change gives 0.44. That supports a large change's direction, and not its size. The other quantities are unchecked. No measured shift was compared for Ba. No measured shift was compared for Ge.", "limits": "There is no silicon channel, gate metal or fixed charge, and the layer was put at the interface by hand. The potentials have no explicit long-range electrostatics. PET-MAD's energies favour large dipoles more than r²SCAN's do, so it probably exaggerates differences between layers. The slab's free faces can set its gap. The melt's height is fixed by an assumed volume for each oxide, which the added thickness mostly repeats.", "note": "This is one small glass. Its step scatters from glass to glass by 0.6 to 1.2 V, depending on the layer, so only the mean of many is a prediction. A state's shares are as the DFT code divides it among the atoms, and another division would give other shares.", "zero_of_the_shifts": "The blank only adds HfO₂ to HfO₂, which should shift nothing, yet its vacuum step lies 0.26 ± 0.05 V from that of the stack with no layer, for an unknown cause. So the zero of these shifts is unsure by about that much, and those from the blank were mostly more negative than the measured ones.", "threshold_shift_of_all_cells_V": {"mean": -1.152, "standard_error": 0.093, "cells": 126, "mean_from_the_stack_with_no_layer": -0.889}, "r2SCAN": {"vacuum_step_hafnia_less_silica_eV": -1.488, "slab_gap_eV": 3.827, "highest_filled_state_shares": {"O": 0.96, "Si": 0.01, "Hf": 0.01, "Ge": 0.01, "Ba": 0.01}, "lowest_empty_state_shares": {"O": 0.53, "Si": 0.03, "Hf": 0.2, "Ge": 0.02, "Ba": 0.22}, "threshold_shift_V": -0.032, "largest_force_left_eV_per_angstrom": 0.101, "dopants": {"Ba": {"effective_coordination_number": 4.71, "oxygen_bond_angstrom": 2.668, "share_of_its_oxygens_on_Si": 0.52, "share_of_its_oxygens_on_Hf": 0.4}, "Ge": {"effective_coordination_number": 3.94, "oxygen_bond_angstrom": 1.76, "share_of_its_oxygens_on_Si": 0.0, "share_of_its_oxygens_on_Hf": 0.62}}, "Si_O_Si_bridges": 44, "oxygens_on_one_Si": 8, "O_O_bonds": 0}, "structure_from_the_learned_potentials": {"cell_angstrom": [10.5, 10.5, 30.0], "elements": "O Si O Si O O O Si O O Si Si O O Si Si O Si O Si O O O O O O Si O O Si Si O Si O O O O O O O O O Si O Si Si Si Si O O O O O O O O Si Si O O O O Si Si O O Si O O O O Si O O Hf O Hf O O O O O O O Hf Hf O Hf O O O O O O O O O O O Hf O Hf O O O Hf Hf O Hf O Hf O O O O Hf O O O O O Hf Hf Hf O Hf O Hf O O O O O Hf Hf O Hf Hf Hf O Hf O Hf O Ge O O Ba O O O O O O Ba O Ba O Ba Ba Ba Ge", "tags": "100110101110011100010110001110011100100000011001011110001000101100111110121121111111111222122111222222212111222122212121222111112221211222211122111111111111111111", "positions_angstrom": [[7.569, 0.418, 10.331], [8.084, 5.656, 6.823], [2.458, 1.23, 8.019], [4.387, 10.334, 15.657], [4.159, 6.328, 10.211], [4.621, 7.228, 5.728], [2.481, 3.225, 10.01], [8.967, 0.831, 7.407], [2.856, 0.38, 15.643], [3.822, 7.366, 12.682], [2.532, 3.554, 11.553], [7.81, 8.662, 7.024], [7.625, 8.585, 8.658], [8.24, 6.128, 10.95], [3.176, 6.528, 11.483], [6.888, 9.492, 9.787], [8.011, 5.58, 8.451], [2.859, 3.557, 5.99], [8.404, 7.239, 6.496], [7.565, 5.166, 12.128], [5.014, 1.647, 7.466], [8.823, 7.951, 13.234], [9.134, 2.0, 11.701], [6.356, 9.006, 6.392], [0.539, 3.223, 8.188], [4.599, 8.04, 8.191], [5.572, 2.839, 11.353], [9.726, 4.18, 10.187], [4.886, 7.746, 20.886], [5.016, 5.669, 6.142], [3.93, 6.607, 8.618], [6.97, 8.65, 11.187], [1.224, 7.412, 9.426], [2.722, 5.075, 12.086], [9.648, 1.973, 6.459], [4.716, 5.544, 7.72], [0.929, 0.544, 10.945], [10.43, 6.488, 9.175], [6.643, 5.344, 6.058], [5.637, 10.237, 8.981], [2.336, 6.854, 8.375], [2.965, 3.714, 7.601], [6.07, 1.26, 8.613], [6.426, 4.215, 11.394], [3.424, 7.952, 14.174], [10.417, 3.417, 6.669], [4.815, 8.59, 6.662], [8.399, 8.886, 12.038], [9.85, 0.458, 8.702], [9.561, 9.202, 10.924], [8.174, 10.377, 12.817], [5.34, 1.101, 15.399], [1.776, 7.171, 10.961], [3.967, 4.629, 5.395], [7.546, 1.38, 7.965], [0.984, 8.976, 9.267], [7.804, 1.081, 11.795], [3.644, 0.997, 6.877], [3.87, 9.921, 6.447], [9.304, 4.615, 6.438], [4.005, 2.886, 12.005], [1.226, 3.705, 5.686], [9.112, 5.626, 9.661], [9.891, 3.428, 11.616], [8.76, 9.914, 6.619], [3.258, 1.998, 5.63], [0.085, 10.154, 9.956], [4.505, 9.162, 14.463], [5.64, 2.289, 9.834], [8.984, 4.359, 12.621], [10.296, 5.142, 18.615], [2.073, 2.758, 8.554], [6.787, 5.095, 18.763], [3.222, 9.073, 22.783], [8.436, 3.842, 19.018], [9.94, 7.66, 18.761], [1.47, 7.959, 23.069], [1.315, 5.001, 20.772], [1.49, 7.615, 20.888], [6.758, 7.856, 19.004], [10.014, 10.366, 19.016], [1.397, 3.03, 17.28], [5.14, 10.454, 20.634], [4.555, 4.573, 17.094], [5.005, 9.135, 19.049], [1.512, 3.575, 19.231], [8.512, 7.729, 20.97], [10.221, 0.046, 24.171], [8.469, 4.143, 24.598], [4.968, 4.143, 24.605], [9.158, 6.663, 16.151], [8.472, 1.337, 24.546], [1.472, 9.397, 24.595], [4.929, 5.233, 20.491], [3.752, 7.482, 18.594], [8.902, 3.419, 17.002], [10.22, 9.073, 22.782], [8.469, 9.395, 24.597], [4.97, 6.586, 24.548], [3.222, 5.293, 24.174], [10.217, 1.296, 22.587], [3.222, 0.042, 24.174], [1.467, 6.587, 24.54], [4.836, 9.536, 17.033], [1.466, 1.339, 24.544], [10.013, 1.204, 20.498], [10.313, 6.346, 20.511], [6.911, 5.795, 13.397], [6.72, 0.044, 24.174], [3.223, 3.823, 22.783], [8.469, 2.708, 23.072], [8.367, 10.458, 20.937], [6.716, 3.824, 22.784], [3.222, 1.296, 22.592], [4.971, 9.394, 24.601], [3.446, 1.163, 20.457], [6.715, 6.547, 22.592], [1.88, 8.352, 14.217], [6.718, 9.075, 22.782], [1.508, 2.025, 20.805], [10.22, 6.545, 22.587], [8.469, 7.958, 23.071], [6.719, 5.292, 24.176], [3.18, 6.478, 20.466], [0.618, 3.859, 14.916], [8.45, 9.088, 19.46], [8.542, 5.242, 20.55], [3.327, 6.194, 17.161], [1.473, 4.145, 24.597], [3.222, 6.546, 22.59], [4.974, 1.337, 24.55], [10.169, 1.214, 15.765], [8.472, 6.584, 24.541], [5.048, 3.898, 18.988], [6.717, 6.378, 20.392], [10.221, 3.821, 22.782], [4.97, 7.956, 23.073], [1.472, 2.707, 23.07], [10.221, 5.293, 24.171], [1.388, 6.702, 16.857], [6.732, 1.191, 20.436], [8.375, 2.515, 20.866], [4.969, 2.706, 23.074], [6.719, 1.298, 22.59], [10.46, 2.902, 16.206], [3.116, 10.157, 19.231], [3.829, 6.806, 15.291], [3.332, 2.907, 15.386], [2.844, 5.15, 18.874], [0.983, 3.226, 12.088], [5.072, 2.496, 20.903], [6.939, 10.352, 18.787], [6.452, 1.82, 12.29], [3.379, 2.588, 19.014], [0.168, 6.207, 13.979], [6.701, 2.563, 18.808], [1.396, 9.735, 17.362], [10.155, 2.684, 19.206], [7.553, 1.212, 16.523], [6.846, 7.324, 15.149], [0.666, 0.086, 13.392], [10.237, 6.478, 17.443]]}, "structure_after_r2SCAN": {"cell_angstrom": [10.5, 10.5, 30.0], "elements": "O Si O Si O O O Si O O Si Si O O Si Si O Si O Si O O O O O O Si O O Si Si O Si O O O O O O O O O Si O Si Si Si Si O O O O O O O O Si Si O O O O Si Si O O Si O O O O Si O O Hf O Hf O O O O O O O Hf Hf O Hf O O O O O O O O O O O Hf O Hf O O O Hf Hf O Hf O Hf O O O O Hf O O O O O Hf Hf Hf O Hf O Hf O O O O O Hf Hf O Hf Hf Hf O Hf O Hf O Ge O O Ba O O O O O O Ba O Ba O Ba Ba Ba Ge", "tags": "100110101110011100010110001110011100100000011001011110001000101100111110121121111111111222122111222222212111222122212121222111112221211222211122111111111111111111", "positions_angstrom": [[7.575, 0.441, 10.321], [8.084, 5.656, 6.823], [2.458, 1.23, 8.019], [4.52, 10.609, 15.363], [4.17, 6.292, 10.187], [4.621, 7.228, 5.728], [2.5, 3.29, 9.987], [8.967, 0.831, 7.407], [2.986, 0.649, 15.362], [3.893, 7.486, 12.539], [2.55, 3.599, 11.529], [7.81, 8.662, 7.024], [7.625, 8.585, 8.658], [8.26, 6.151, 10.957], [3.205, 6.552, 11.451], [6.901, 9.511, 9.782], [8.011, 5.58, 8.451], [2.859, 3.557, 5.99], [8.404, 7.239, 6.496], [7.571, 5.19, 12.131], [5.014, 1.647, 7.466], [8.82, 7.986, 13.186], [9.167, 2.015, 11.685], [6.356, 9.006, 6.392], [0.539, 3.223, 8.188], [4.599, 8.04, 8.191], [5.597, 2.875, 11.321], [9.724, 4.198, 10.178], [5.064, 8.02, 20.604], [5.016, 5.669, 6.142], [3.93, 6.607, 8.618], [7.007, 8.68, 11.178], [1.222, 7.412, 9.417], [2.769, 5.11, 12.1], [9.648, 1.973, 6.459], [4.716, 5.544, 7.72], [1.025, 0.645, 10.816], [10.43, 6.488, 9.175], [6.643, 5.344, 6.058], [5.637, 10.237, 8.981], [2.336, 6.854, 8.375], [2.965, 3.714, 7.601], [6.07, 1.26, 8.613], [6.448, 4.249, 11.356], [3.556, 8.2, 13.984], [10.417, 3.417, 6.669], [4.815, 8.59, 6.662], [8.425, 8.96, 12.025], [9.85, 0.458, 8.702], [9.616, 9.308, 10.953], [8.171, 10.428, 12.822], [5.46, 1.386, 15.124], [1.777, 7.154, 10.948], [3.967, 4.629, 5.395], [7.546, 1.38, 7.965], [0.984, 8.976, 9.267], [7.824, 1.116, 11.776], [3.644, 0.997, 6.877], [3.87, 9.921, 6.447], [9.304, 4.615, 6.438], [4.028, 2.924, 11.968], [1.226, 3.705, 5.686], [9.107, 5.641, 9.662], [9.896, 3.458, 11.608], [8.76, 9.914, 6.619], [3.258, 1.998, 5.63], [0.132, 10.199, 9.93], [4.621, 9.442, 14.164], [5.652, 2.308, 9.813], [8.982, 4.367, 12.619], [10.477, 5.396, 18.344], [2.073, 2.758, 8.554], [6.961, 5.367, 18.489], [3.4, 9.329, 22.5], [8.603, 4.097, 18.744], [10.12, 7.927, 18.486], [1.648, 8.215, 22.785], [1.464, 5.248, 20.516], [1.669, 7.884, 20.604], [6.935, 8.118, 18.714], [10.206, 10.627, 18.742], [1.566, 3.24, 17.041], [5.328, 10.717, 20.34], [4.715, 4.824, 16.844], [5.186, 9.412, 18.756], [1.691, 3.826, 18.965], [8.682, 7.997, 20.685], [10.398, 0.302, 23.888], [8.647, 4.4, 24.314], [5.146, 4.399, 24.322], [9.314, 6.925, 15.908], [8.65, 1.594, 24.263], [1.65, 9.654, 24.312], [5.11, 5.506, 20.221], [3.932, 7.752, 18.32], [9.072, 3.666, 16.747], [10.397, 9.33, 22.499], [8.647, 9.652, 24.314], [5.148, 6.842, 24.265], [3.399, 5.549, 23.89], [10.395, 1.552, 22.304], [3.4, 0.299, 23.891], [1.645, 6.843, 24.257], [4.988, 9.808, 16.733], [1.644, 1.595, 24.261], [10.197, 1.463, 20.217], [10.492, 6.6, 20.233], [6.893, 5.79, 13.398], [6.898, 0.3, 23.89], [3.4, 4.08, 22.499], [8.646, 2.964, 22.788], [8.544, 10.718, 20.659], [6.894, 4.08, 22.501], [3.4, 1.553, 22.308], [5.148, 9.65, 24.318], [3.628, 1.425, 20.178], [6.893, 6.803, 22.308], [2.008, 8.575, 14.066], [6.896, 9.331, 22.498], [1.689, 2.27, 20.526], [10.398, 6.802, 22.304], [8.647, 8.215, 22.788], [6.896, 5.548, 23.892], [3.368, 6.756, 20.194], [0.796, 4.154, 14.72], [8.632, 9.361, 19.183], [8.717, 5.509, 20.268], [3.478, 6.442, 16.926], [1.651, 4.401, 24.314], [3.399, 6.803, 22.307], [5.151, 1.593, 24.267], [10.319, 1.484, 15.498], [8.649, 6.841, 24.258], [5.23, 4.161, 18.727], [6.901, 6.647, 20.109], [10.399, 4.078, 22.499], [5.148, 8.212, 22.789], [1.65, 2.964, 22.787], [10.399, 5.549, 23.887], [1.556, 6.949, 16.605], [6.914, 1.452, 20.148], [8.541, 2.772, 20.588], [5.147, 2.962, 22.791], [6.896, 1.554, 22.307], [10.632, 3.157, 15.97], [3.301, 10.426, 18.951], [4.035, 7.108, 15.116], [3.518, 3.193, 15.122], [3.012, 5.414, 18.636], [1.0, 3.264, 12.045], [5.258, 2.754, 20.624], [7.124, 10.617, 18.488], [6.478, 1.865, 12.258], [3.563, 2.855, 18.748], [0.282, 6.426, 13.742], [6.872, 2.828, 18.522], [1.595, 9.93, 17.118], [10.325, 2.959, 18.962], [7.7, 1.466, 16.199], [6.924, 7.465, 15.057], [0.839, 0.312, 13.291], [10.407, 6.733, 17.18]]}, "run_times": ["melt and quench of 2 cells with the learned potential PET-MAD, 64 runs (162 atoms): 2,371 to 5,927 s each on 4 vCPUs (AMD EPYC, Intel Xeon).", "r²SCAN relaxation, 126 runs (162 atoms): 121 to 983 s each on 16 vCPUs (AMD EPYC, Intel Xeon).", "HSE06 single point, 4 runs (162 atoms): 377 to 1,024 s each on 16 vCPUs (AMD EPYC, Intel Xeon).", "r²SCAN relaxation (162 atoms): 635 s on 16 vCPUs (AMD EPYC)."]}